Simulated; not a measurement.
{"formula": "Ta2VIr", "space_group": "P4_2/mmc", "property": "plasma frequency and Fermi velocity", "method": {"name": "r²SCAN", "program": "The DFT code and BoltzTraP2 26.3.1", "known_error": "In our tests on 28 metals, its plasma frequencies missed the measured ones by 13% in the median and were mostly too high, most of all in the magnets Fe and FeSn, at 1.7 and 2.6 times the measured."}, "notes": ["BoltzTraP2 interpolated the bands from 164 irreducible k-points. The sums over the Fermi surface are at 300 K, without spin–orbit coupling. The plasma frequency is Drude's, unscreened. All electrons are taken to have one mean free path λ, which isn't calculated. Correlations that make electrons heavier are left out."], "values": {"plasma_frequency_eV": 3.61, "rms_fermi_velocity_1e5_m_per_s": 4.23, "resistivity_times_mean_free_path_1e-16_ohm_m2": 16.9, "lowest_plasma_frequency_eV": 3.56, "highest_plasma_frequency_eV": 3.63, "resistivity_times_mean_free_path_along_best_axis_1e-16_ohm_m2": 16.8, "resistivity_times_mean_free_path_along_worst_axis_1e-16_ohm_m2": 17.2}, "structure": {"cell": {"a": 5.068, "c": 4.967}, "sites": [["Ta", "4j", 0.2509, 0, 0], ["V", "2f", 0.5, 0.5, 0.25], ["Ir", "2c", 0, 0.5, 0]], "relaxed_in": "r²SCAN", "starting_structure": "a calculated one from the Open Quantum Materials Database"}, "ground_state": {"method": "r²SCAN", "program": "dft", "energy_above_hull_meV_per_atom": 78, "magnetic_order": "none"}, "notes_on_the_results": {"notes": ["The plasma frequency is 3.63 eV in the ab plane and 3.56 along c, with a root mean square of 3.61. On their own k-mesh, these sums have 0.44 states per eV and atom at the Fermi level.", "The resistivity times λ is 16.8 × 10⁻¹⁶ Ω m² in the ab plane and 17.2 along c, with a harmonic mean of 16.9."]}, "run_times": {"this_property": ["r²SCAN single point with band energies, 2 runs (8 atoms, 360 k-points): 14 s (bands at 70 k-points) and 15 s (bands at 164 k-points) on 4 vCPUs (Intel Xeon).", "r²SCAN single point with band energies (8 atoms, 360 k-points, bands at 320 k-points): 17 s on 16 vCPUs (Intel Xeon).", "BoltzTraP2, band interpolation and Boltzmann transport, 2 runs (8 atoms, 7 bands): 5 s (164 irreducible k-points) and 6 s (70 irreducible k-points) on 4 vCPUs (AMD EPYC).", "Together these used 7.2 vCPU-minutes."]}}